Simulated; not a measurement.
{"formula": "Fe", "space_group": "Im-3m", "property": "sound speeds, the Debye temperature, and rough estimates of the thermal conductivity", "method": {"name": "Christoffel's equation for sound, starting from the crystal as relaxed in MS2", "program": "VASP 6.6.1", "in_general": "The elastic constants, from strained cells in the ground state's own method, give the speeds and the Debye temperature. Cahill's model gives the conductivity of a glass, and Slack's formula a rough one for the crystal, with no scattering calculated and the anharmonicity guessed from Poisson's ratio. In our test on 51 measured crystals, with r²SCAN's elastic constants, Slack's was typically off by a factor of 2.6, either way. The ground state's own program gives the stresses. Our own scripts fit the elastic constants to them, and apply the published formulas."}, "structure": {"cell": {"a": 2.789}, "sites": [["Fe", "2a", 0, 0, 0]], "relaxed_in": "MS2", "starting_structure": "a measured one from the Crystallography Open Database"}, "values": {"longitudinal_sound_speed_of_a_polycrystal_in_km/s": null, "shear_sound_speed_of_a_polycrystal_in_km/s": null, "Debye_mean_of_the_sound_speeds_in_km/s": null, "highest_sound_speed_in_any_direction_in_km/s": null, "lowest_sound_speed_in_any_direction_in_km/s": null, "acoustic_impedance_of_a_polycrystal_in_MRayl": null, "Debye_temperature_from_the_elastic_constants_in_K": null, "least_lattice_thermal_conductivity_at_300_K_by_Cahill's_model_in_W/(m_K)": null, "lattice_thermal_conductivity_at_300_K_by_Slack's_formula_in_W/(m_K)": null}, "notes_on_the_results": {"notes": ["Sound, from the elastic constants by VASP's MS2: not settled. A strained cell lies 1.9 meV per atom lower than it would if its stress were linear in the strain, so the stresses give no reliable elastic constants. That can happen where a strain lets an open shell's orbitals or spins settle into another state, or where the crystal is near an instability."]}, "run_times": {"this_calculation": ["The learned potential PET-OMat, finite-difference Hessian to precondition DFT's relaxation, 3 runs (1 atom): 1 s each on 4 vCPUs (Intel Xeon), summing to 3 s.", "VASP, MS2 relaxation in a fixed cell for the elastic constants, 2 runs (1 atom, 34×34×34 k-mesh, spin-polarised, 1 step): 9.9 to 11 min each on 32 vCPUs (Intel Xeon).", "VASP, MS2 relaxation in a fixed cell for the elastic constants (1 atom, 34×34×34 k-mesh, spin-polarised, 1 step): 2.5 min on 16 vCPUs (Intel Xeon).", "Together these used 12 vCPU-hours."]}}